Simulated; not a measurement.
{"material": "amorphous Fe₅₀Cr₃₅B₁₅", "nominal_atomic_percent": {"B": 15.0, "Cr": 35.0, "Fe": 50.0}, "how_its_cells_were_made": "The learned potential PET-OMat-S 1.0 cooled 4 melts of about 100 atoms (starting temperature 2500 to 2700 K) at 68 to 74 K/ps, with its pressure corrected to DFT's, to 45% of their starting temperature, and then to 300 K in a few ps. VASP, in r²SCAN at one k-point, with collinear spin from a ferromagnetic start, then relaxed each glass's atoms and volume at 0 K. So fast a quench leaves more disorder than a real glass has, and the composition may really crystallise or unmix.", "cell": "Number 4 of 4. One cell's values scatter about the glass's.", "atoms_in_the_cell": {"B": 16, "Cr": 36, "Fe": 52}, "structure": {"method": "A learned potential's quench, relaxed in r²SCAN by VASP.", "cubic_cell_side_angstrom": 10.551, "positions_angstrom": {"B": [[10.54, 8.74, 3.94], [4.98, 6.81, 4.66], [1.65, 2.05, 5.96], [3.79, 7.65, 1.3], [2.69, 9.37, 9.24], [3.84, 0.81, 0.76], [7.05, 1.83, 3.25], [9.49, 0.34, 9.11], [9.73, 8.18, 10.47], [7.15, 10.27, 0.7], [7.46, 5.83, 1.08], [10.39, 1.33, 1.84], [7.84, 2.6, 6.75], [4.1, 10.09, 10.04], [0.71, 10.46, 1.17], [8.11, 8.85, 6.91]], "Cr": [[1.68, 8.45, 5.35], [9.8, 4.09, 3.91], [3.82, 3.44, 9.15], [0.53, 5.75, 0.54], [6.76, 7.1, 9.66], [2.37, 1.04, 9.63], [6.92, 7.95, 5.19], [4.25, 7.94, 9.65], [5.16, 9.6, 1.31], [2.73, 6.24, 5.0], [10.36, 3.46, 1.74], [3.73, 8.57, 3.43], [8.59, 3.91, 0.12], [1.16, 3.2, 7.85], [1.9, 4.44, 2.6], [7.84, 8.17, 1.04], [5.72, 4.46, 0.94], [8.63, 6.87, 7.49], [3.64, 0.89, 2.93], [4.98, 1.95, 5.52], [8.65, 9.99, 5.0], [5.06, 5.44, 9.03], [5.4, 10.46, 4.04], [0.4, 6.51, 3.91], [1.68, 9.88, 3.14], [9.27, 10.19, 0.59], [6.66, 5.77, 3.35], [10.34, 9.07, 7.36], [4.22, 5.67, 2.84], [2.22, 5.59, 8.69], [2.65, 9.54, 0.97], [9.21, 4.45, 6.68], [0.4, 1.08, 7.74], [5.9, 1.49, 1.37], [0.62, 9.65, 9.69], [4.27, 6.4, 6.93]], "Fe": [[7.68, 3.78, 2.41], [2.91, 0.37, 5.23], [9.09, 1.81, 3.63], [6.12, 7.89, 7.65], [2.05, 10.15, 7.29], [1.93, 7.58, 10.4], [6.27, 1.44, 7.73], [8.49, 0.45, 7.28], [1.11, 4.08, 5.3], [6.38, 3.13, 9.64], [1.7, 3.63, 10.46], [8.32, 1.65, 1.42], [4.3, 10.06, 7.92], [9.85, 2.26, 5.86], [8.45, 9.03, 9.02], [4.92, 1.36, 9.62], [1.01, 1.94, 3.81], [10.48, 1.82, 10.24], [2.05, 7.12, 2.37], [9.64, 7.87, 5.56], [7.28, 1.31, 5.25], [9.0, 2.61, 8.46], [7.46, 10.22, 2.75], [3.17, 4.06, 6.62], [6.32, 9.96, 6.47], [8.87, 6.36, 10.14], [7.57, 4.92, 8.57], [4.94, 4.65, 5.08], [0.39, 0.11, 5.31], [10.18, 4.84, 8.89], [3.27, 5.61, 0.47], [3.36, 1.75, 7.33], [5.58, 6.77, 0.93], [1.86, 1.65, 1.47], [8.68, 5.92, 4.86], [5.94, 3.73, 7.19], [2.31, 7.88, 7.77], [6.68, 5.8, 6.22], [8.62, 7.96, 3.34], [7.65, 1.11, 9.75], [9.23, 5.9, 2.15], [7.39, 3.62, 4.87], [5.42, 3.19, 3.18], [0.13, 7.21, 8.89], [9.82, 10.26, 2.87], [4.18, 8.68, 5.9], [3.18, 3.15, 4.23], [0.54, 6.18, 6.65], [0.12, 8.3, 1.73], [6.16, 9.7, 9.47], [3.76, 3.09, 1.27], [5.97, 8.05, 2.97]]}}, "density": {"method": "The volume that VASP's r²SCAN gave after the learned potential's quench.", "known_error": "Against 31 measured amorphous metals it was 3% high on average, and its root-mean-square error in a change was 9%.", "g_per_cm3": 7.0}}